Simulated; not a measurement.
{"subject": "A step of wet etching: the Ge–H bond of GeH₂(GeH₃)–H, attacked in water by water, helped by NH₃, with 3 further water molecules", "context": "The cluster is a free molecule that stands for one site of germanium, with no lattice to hold it. The etchant is met in ammonia and the SC-1 clean. Clusters and etchants are crossed systematically, so this needn't be a workable etch, and one step's rate isn't a film's etch rate.", "cluster_smiles": "[GeH3][GeH2:1][H:2]", "etchant_smiles": "[OH2:3].N", "numbered_atoms": "1 is the centre, 2 leaves it, and 3 or an atom like it attacks. Protons on N, O, S and halogens are free to move, so the names are of the starting forms.", "total_charge": 0, "method": {"search": "A learned potential (OrbMol-v2), with a correction for the solvent that we fitted to DFT, searched at random for the complexes, intermediates and saddles, with protons passing directly or by way of the other molecules. It kept only paths on which the named etchant breaks the named bond, though a water may bind the centre too, and which leave the cluster's other bonds whole. So an attack by another of the molecules, on another bond or on a capping group may be faster. Most of that search ran on a quicker network that we taught to copy the potential, which then refined the lowest. All structures are closed shells, so no path by way of radicals, or of the solid's own electrons and holes, was searched.", "structures_and_vibrations": "B3LYP-D4 in PySCF, in a C-PCM continuum of water with SMD's radii (but at least 2 Å for metals), then converged the lowest candidates, followed each saddle downhill to both its ends by relaxations in short steps, and gave the vibrations, by differences of its forces. Its basis is def2-SVP on H to F, and def2-TZVP on heavier atoms without the main groups' f functions, with diffuse functions on N, chalcogens and halogens. Every structure, vibration and energy here is from DFT or beyond. ", "energies": "Final energies are single points by PySCF, in the def2-TZVPD basis with density fitting, in SMD's continuum of water at 25 °C, with SMD18's radii for Br and I and at least 2 Å for each metal. Elements past Kr have def2's scalar-relativistic core potentials, and there is no other relativity, no spin–orbit coupling and no counterpoise correction. The second continuum is C-PCM, with 1.2 times the van der Waals radii (1.32 Å for H, and at least 2.4 Å for metals) and no surface tensions. The values in a vacuum are on the same structures. There most ions with two or more negative charges don't bind their last electrons, which only the basis holds in. CCSD(T) is a composite estimate of its basis limit in a vacuum, with ωB97M-V's solvation energy added: Hartree–Fock in quadruple zeta, MP2's correlation extrapolated from triple and quadruple zeta (both by PySCF), and Psi4's DLPNO-CCSD(T) less its local MP2 in triple zeta, with its normal cut-offs, but for a tight one on pairs and looser ones on triples. The bases are jun-cc-pV(n+d)Z for H, B to F and Al to Cl, cc-pwCVnZ for the d block, and aug-cc-pwCVnZ less its highest diffuse shell for the heavier p block, with core potentials from Cu on. The d block's outer cores and the heavier p block's d shells are correlated, and other cores are frozen. On 14 small reactions of ours, the local approximation was 0.014 eV (0.6% of their mean size) from canonical CCSD(T) on average, and at most 0.04 eV (3%), and bound every complex a little too weakly.", "charges_and_bond_orders": "Charges, Wiberg's bond orders (both in intrinsic atomic orbitals) and frontier levels are ωB97M-V's in SMD. Atoms are numbered by their lines in that point's own structure, and angles are in degrees.", "free_energies": "A free energy adds to each method's energy the zero-point and thermal terms of a rigid rotor and harmonic oscillator, with Grimme's free-rotor entropy for soft modes, at 1 mol/L. Each state is the lowest arrangement that was found for it, with no symmetry number or entropy of conformers, so values are for one bond. Changes of conformer and of hydrogen bonds, the moves of protons away from an intermediate's centre or within the reactants' and products' complexes, and a metal's uptake of water are all taken to be fast.", "barriers_and_rates": "The barrier is the largest rise in free energy along the path, from the separate reactants, their complex, or any intermediate that is reached before that rise's top. B3LYP-D4, with estimated thermal terms, judges which minima off the path are so reached. But where such a minimum seemed deep enough to raise the barrier, and its way in lay within about 30 kJ/mol of that top, ωB97M-V at 25 °C settles it for all methods. Every method's barrier is along the path that is lowest by ωB97M-V, which needn't be its own lowest. Rates are Eyring's, with no tunnelling or recrossing. The continuum is that of pure water at 25 °C at every temperature, which is a rough stand-in for a hot or concentrated bath, and its own entropy is counted in the energy. Bringing molecules together costs a gas's entropy here, so a barrier from the separate reactants probably grows too fast with temperature, by roughly 15 kJ/mol in 100 K, and these rates give no reliable activation energy."}, "known_errors": "These calculations missed their check against measurements, in every method. On 31 measured rates of molecules in water, ωB97M-V's barriers are 13 kJ/mol (17%) off on average, which is over a hundredfold in rate. It orders 49 of 53 clearly different pairs of molecules' rates rightly, but its differences are about as far off as the measured ones are large. Against 19 etch rates of Si, Ge and their compounds, each taken as one site's barrier, it's 27 kJ/mol (30%) off, and orders only 16 of 21 clear pairs rightly, so it doesn't predict selectivities. Its 22 activation energies are 30 kJ/mol (51%) too low on average. No molecule tested an oxidation, fluoride's attack on Si, or any bond of Si or Ge but Si–O, and nothing tested HfO₂, ZrO₂, a low-k film or any III–V compound but AlN. For bonds of Ge, ωB97M-V rightly makes SiGe slower than Si in TMAH, but with a barrier 40 kJ/mol (46%) too high. That of Ge in H₂O₂ is 57 (83%) too high, which wrongly makes it slower than Si there, though it really etches far faster. Water's own path also runs in such a bath, so a barrier above water's doesn't mean that this etchant slows the step. In our own tests, three new searches in place of the one, with an earlier and less thorough way of following them up, moved 102 barriers by 4 kJ/mol (6%) on average, 13 of them by over 10, and by at most 26. Converging and vibrating the structures again in a triple-zeta basis on every atom moved 21 smaller cases' barriers by 1.2 kJ/mol (1.4%) on average, and by at most 4. The forces leave out the grid's response. Adding it, on a finer grid, moved 34 structures' free energies by 0.3 kJ/mol on average (0.4% of a typical barrier), and by at most 3.", "separate_reactants": {"about": "The zero of every level is the cluster alone at 1 mol/L, and the etchant together with its waters at 1 mol/L, each in the continuum.", "cluster": {"centre": "Ge2", "centre's_charge": 0.27, "centre's_neighbours": [{"atoms": "Ge2–H6", "group": "H, which leaves", "length_ang": 1.543, "bond_order": 0.97, "charge": -0.09}, {"atoms": "Ge2–Ge1", "group": "GeH₃", "length_ang": 2.433, "bond_order": 1.0, "charge": 0.27, "angle_from_the_leaving_atom": 111}, {"atoms": "Ge2–H7", "group": "H", "length_ang": 1.543, "bond_order": 0.97, "charge": -0.09, "angle_from_the_leaving_atom": 108}, {"atoms": "Ge2–H8", "group": "H", "length_ang": 1.543, "bond_order": 0.97, "charge": -0.09, "angle_from_the_leaving_atom": 108}], "highest_filled_eV": -9.832, "lowest_empty_eV": 1.434}, "etchant_with_its_waters": {"molecules": "NH₃ + 4 H₂O", "highest_filled_eV": -10.638, "imaginary_modes_counted_as_real_per_cm": ["34i"]}}, "mechanism": "direct: no adduct of the new group was found to lie on the path", "lowest_path_found": [{"point": "the reactants' complex", "molecules": "Ge₂H₆ + NH₃ + 4 H₂O", "free_energy_at_25_C_kJ_per_mol": {"ωB97M-V": 28.5, "PBE0-D3(BJ)": 26.1, "r²SCAN-D4": 28.7, "LC-ωPBE-D3(BJ)": 27.1, "ωB97M-V in C-PCM": 41.8}, "energy_without_thermal_terms_by_ωB97M-V_kJ_per_mol": -23.9, "centre": "Ge2", "centre's_charge": 0.26, "centre's_neighbours": [{"atoms": "Ge2–H3", "group": "H, which leaves", "length_ang": 1.538, "bond_order": 0.97, "charge": -0.09}, {"atoms": "Ge2–Ge1", "group": "GeH₃", "length_ang": 2.433, "bond_order": 1.0, "charge": 0.27, "angle_from_the_leaving_atom": 111}, {"atoms": "Ge2–H12", "group": "H", "length_ang": 1.543, "bond_order": 0.97, "charge": -0.08, "angle_from_the_leaving_atom": 108}, {"atoms": "Ge2–H13", "group": "H", "length_ang": 1.543, "bond_order": 0.97, "charge": -0.09, "angle_from_the_leaving_atom": 108}], "imaginary_modes_counted_as_real_per_cm": ["25i"]}, {"point": "saddle 1", "what": "Between the two ends of its descents, Ge2–O6 forms, Ge2–H3 breaks and H17 moves from N5 to H3.", "unstable_mode_per_cm": "1139i", "that_mode_mostly_changes": ["H3–H17", "N5–H17"], "free_energy_at_25_C_kJ_per_mol": {"ωB97M-V": 149.9, "PBE0-D3(BJ)": 138.4, "r²SCAN-D4": 131.1, "LC-ωPBE-D3(BJ)": 147.4, "ωB97M-V in C-PCM": 159.4}, "energy_without_thermal_terms_by_ωB97M-V_kJ_per_mol": 109.8, "centre": "Ge2", "centre's_charge": 0.59, "centre's_neighbours": [{"atoms": "Ge2–H3", "group": "H₂, which leaves", "length_ang": 2.152, "bond_order": 0.23, "charge": -0.33}, {"atoms": "Ge2–Ge1", "group": "GeH₃", "length_ang": 2.433, "bond_order": 0.97, "charge": 0.25, "angle_from_the_leaving_atom": 80}, {"atoms": "Ge2–O6", "group": "OH", "length_ang": 1.919, "bond_order": 0.57, "charge": -0.9, "hydrogen_bonds_accepted": 1, "angle_from_the_leaving_atom": 174}, {"atoms": "Ge2–H12", "group": "H", "length_ang": 1.534, "bond_order": 0.94, "charge": -0.1, "angle_from_the_leaving_atom": 80}, {"atoms": "Ge2–H13", "group": "H", "length_ang": 1.541, "bond_order": 0.93, "charge": -0.1, "angle_from_the_leaving_atom": 83}], "other_changing_bonds": [{"atoms": "H3–H17", "length_ang": 1.069, "bond_order": 0.4}, {"atoms": "N5–H17", "length_ang": 1.26, "bond_order": 0.47}], "other_imaginary_modes_counted_as_real_per_cm": ["29i"]}, {"point": "the products' complex", "molecules": "Ge₂H₆O + NH₃ + H₂ + 3 H₂O", "free_energy_at_25_C_kJ_per_mol": {"ωB97M-V": 30.9, "PBE0-D3(BJ)": 33.9, "r²SCAN-D4": 26.7, "LC-ωPBE-D3(BJ)": 32.3, "ωB97M-V in C-PCM": 35.2}, "energy_without_thermal_terms_by_ωB97M-V_kJ_per_mol": -0.1, "centre": "Ge2", "centre's_charge": 0.68, "centre's_neighbours": [{"atoms": "Ge2–H3", "group": "H₂, which leaves", "length_ang": 3.442, "bond_order": 0, "charge": -0.0}, {"atoms": "Ge2–Ge1", "group": "GeH₃", "length_ang": 2.436, "bond_order": 0.97, "charge": 0.25}, {"atoms": "Ge2–O6", "group": "OH", "length_ang": 1.833, "bond_order": 0.73, "charge": -0.83, "hydrogen_bonds_accepted": 2}, {"atoms": "Ge2–H12", "group": "H", "length_ang": 1.545, "bond_order": 0.93, "charge": -0.1}, {"atoms": "Ge2–H13", "group": "H", "length_ang": 1.539, "bond_order": 0.95, "charge": -0.09}]}], "barrier": {"at_25_C_kJ_per_mol": {"ωB97M-V": 149.9, "PBE0-D3(BJ)": 138.4, "r²SCAN-D4": 131.1, "LC-ωPBE-D3(BJ)": 147.4, "ωB97M-V in C-PCM": 159.4}, "range_over_the_methods_kJ_per_mol": 28.3, "that_range_as_percent_of_ωB97M-V's_barrier": 19, "by_ωB97M-V_it_runs": "from the separate reactants to saddle 1", "its_parts_by_ωB97M-V_kJ_per_mol": {"energy_in_a_vacuum": 175.1, "the_continuum": -65.3, "zero_point_energy": -8.2, "thermal_enthalpy": 1.4, "minus_T_times_entropy": 46.9}, "the_same_rise_by_the_structures'_B3LYP-D4_kJ_per_mol": 152.5}, "rates": [{"celsius": 25, "barrier_by_ωB97M-V_kJ_per_mol": 149.9, "log10_of_the_rate_per_second_with_1_mol_per_L_of_etchant": {"ωB97M-V": -13.5, "PBE0-D3(BJ)": -11.4, "r²SCAN-D4": -10.2, "LC-ωPBE-D3(BJ)": -13.0, "ωB97M-V in C-PCM": -15.1}, "log10_of_the_dilute_rate_constant_from_the_separate_reactants_by_ωB97M-V_L_per_mol_s": -13.5}, {"celsius": 80, "barrier_by_ωB97M-V_kJ_per_mol": 159.2, "log10_of_the_rate_per_second_with_1_mol_per_L_of_etchant": {"ωB97M-V": -10.7, "PBE0-D3(BJ)": -9.0, "r²SCAN-D4": -7.9, "LC-ωPBE-D3(BJ)": -10.3, "ωB97M-V in C-PCM": -12.1}}], "net_reaction": {"about": "That bond's reaction with the neutral reagent, between separate molecules in the continuum with no explicit water, each at 1 mol/L but for water, which is pure. Against eight measured equilibria, ωB97M-V's net reactions are 28 kJ/mol (109%) too favourable for the four in which HF replaces a borate's OH, and 6 (47%) off on average for the rest.", "smiles": "O + [GeH3][GeH3] >> [H][H] + [OH][GeH2][GeH3]", "free_energy_at_25_C_kJ_per_mol": {"ωB97M-V": 4.1, "PBE0-D3(BJ)": 9.6, "r²SCAN-D4": -0.1, "LC-ωPBE-D3(BJ)": 8.1, "CCSD(T)": 7.4, "ωB97M-V in C-PCM": 2.5}, "energy_without_thermal_terms_by_ωB97M-V_kJ_per_mol": 17.1}, "other_saddles_or_held_points": {"about": "These are the structures' own B3LYP-D4 energies, with no thermal terms, above the reactants' complex. None is on the paths above.", "list": [{"between": ["the reactants' complex", "an adduct"], "is_a_saddle": true, "energy_kJ_per_mol": 125.0, "changing_bonds_ang": ["Ge–O 2.32"]}]}, "starts_in_the_search": 9586, "series": ["Ge–H, with H or GeH₃ on the centre, in which what changes is the number of GeH₃ groups on the centre", "Ge(GeH₃)–H, with H or OH on the centre, in which what changes is the number of OH groups on the centre", "Ge(GeH₃)–H, with H or F on the centre, in which what changes is the number of F groups on the centre", "GeH₂(GeH₃)–H with each etchant"], "structures_ang": {"the separate cluster": ["Ge -0.333 -0.964 0.664", "Ge 0.333 0.964 -0.664", "H 0.904 -1.778 1.098", "H -1.261 -1.890 -0.148", "H -1.086 -0.516 1.933", "H -0.903 1.782 -1.091", "H 1.267 1.886 0.146", "H 1.079 0.516 -1.937"], "the reactants' complex": ["Ge 0.191 2.571 1.310", "Ge 1.623 1.459 -0.312", "H 0.868 0.347 -1.060", "O -1.619 -1.495 -0.331", "N -2.179 0.905 -1.450", "O 0.010 -1.401 1.862", "O 2.292 -2.257 0.599", "O 0.532 -2.810 -1.573", "H 0.961 3.700 2.025", "H -1.044 3.188 0.622", "H -0.308 1.583 2.386", "H 2.138 2.480 -1.348", "H 2.846 0.832 0.390", "H -2.455 -1.969 -0.212", "H -1.862 -0.597 -0.743", "H -3.097 0.966 -1.896", "H -2.127 1.667 -0.770", "H -1.485 1.114 -2.173", "H -0.623 -1.395 1.100", "H 0.046 -0.479 2.163", "H 2.820 -1.472 0.387", "H 1.523 -1.903 1.112", "H -0.265 -2.372 -1.201", "H 1.216 -2.660 -0.886"], "saddle 1": ["Ge -1.099 0.079 -1.324", "Ge -0.277 1.242 0.649", "H -0.314 -0.773 1.402", "O 2.755 -0.106 -1.522", "N -2.327 -1.850 1.865", "O -0.049 3.033 -0.002", "O 2.123 2.661 -1.682", "O 1.942 -1.713 0.599", "H -1.279 1.052 -2.511", "H -0.143 -1.048 -1.759", "H -2.472 -0.556 -1.014", "H 1.182 1.101 1.102", "H -1.296 1.471 1.782", "H 1.060 -1.405 0.926", "H 2.445 -0.662 -0.766", "H -2.309 -2.285 2.792", "H -1.233 -1.274 1.624", "H -2.498 -2.578 1.164", "H 2.302 1.703 -1.566", "H -0.838 3.340 -0.474", "H 2.303 -0.478 -2.294", "H 1.338 2.842 -1.111", "H -3.098 -1.177 1.831", "H 1.783 -2.618 0.288"], "the products' complex": ["Ge 0.102 2.843 -1.410", "Ge -0.541 1.652 0.616", "H -2.626 0.392 -1.816", "O 0.057 -1.517 2.894", "N 2.890 0.406 -0.334", "O 0.394 0.076 0.660", "O -0.806 -1.922 -0.715", "O -1.559 -3.387 1.477", "H 1.547 3.363 -1.280", "H -0.837 4.041 -1.653", "H 0.024 1.891 -2.619", "H -0.200 2.416 1.914", "H -2.011 1.196 0.644", "H -0.499 -2.226 2.505", "H 0.226 -0.915 2.132", "H 2.862 0.483 -1.354", "H 3.329 1.263 0.011", "H 3.530 -0.362 -0.114", "H -1.527 -1.512 -1.218", "H -0.360 -1.164 -0.249", "H -2.838 -0.013 -2.425", "H -1.334 -2.925 0.630", "H -1.164 -4.268 1.394", "H 1.341 0.192 0.308"]}, "run_times": ["search by a learned potential (OrbMol-v2) plus a model of solvation (24 atoms): 726 s on 32 vCPUs (AMD EPYC).", "convergence of saddles, with the descents to their ends, by B3LYP-D4 in C-PCM water, in PySCF, 3 runs (24 atoms): 725 to 1,629 s each on 8 vCPUs (AMD EPYC).", "relaxation of the lowest candidates by B3LYP-D4 in C-PCM water, in PySCF, 2 runs (24 atoms): 409 to 512 s each on 8 vCPUs (AMD EPYC).", "vibrations by B3LYP-D4 in C-PCM water, in PySCF, 3 runs (24 atoms): 608 to 680 s each on 16 vCPUs (AMD EPYC, Intel Xeon).", "def2-TZVPD single points in PySCF, in four functionals in SMD water, and in ωB97M-V also in C-PCM and a vacuum, 10 runs (2 to 24 atoms): 5 to 648 s each on 4 vCPUs (AMD EPYC, Intel Xeon).", "search by a learned potential (OrbMol-v2) plus a model of solvation, 4 runs (2 to 9 atoms): 10 to 26 s each on 4 vCPUs (AMD EPYC).", "relaxation of the lowest candidates by B3LYP-D4 in C-PCM water, in PySCF, 5 runs (2 to 16 atoms): 12 to 155 s each on 4 vCPUs (AMD EPYC).", "vibrations by B3LYP-D4 in C-PCM water, in PySCF, 5 runs (2 to 16 atoms): 4 to 267 s each on 4 vCPUs (AMD EPYC).", "search by a learned potential (OrbMol-v2) plus a model of solvation (16 atoms): 433 s on 16 vCPUs (AMD EPYC)."]}